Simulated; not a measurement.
{"formula": "BaO2", "space_group": "C2/c", "property": "point defect", "of": {"defect": "S on O's site"}, "method": {"name": "HSE06 supercell at one k-point, with the atoms held where r²SCAN left them after a search in PBEsol, and corrected for its size", "program": "VASP 6.6.1, with our DFT code for the band gap and the permittivities, and pydefect 0.10.1 for the correction", "known_error": "This sort of defect wasn't checked systematically, but donors' levels deeper than 0.1 eV were 0.3 eV from measured ones on average, and anion vacancies' 0.5 eV; it binds localised holes less deeply than our study in r²SCAN, by up to 2 eV in the widest gaps."}, "notes": ["Charges from +2 to −2 were calculated, in a supercell of 54 atoms whose images lie 9.5 Å apart. There, at one mean-value k-point, away from Γ, VASP relaxed 18 defect structures with PBEsol, and then, with r²SCAN, the best at each charge that the defect held. A relaxation stops, often at its first step in the second functional, once it is predicted to gain under 4 meV more in the first or 8 meV in the second, and that gain is counted. One that runs out of steps may have up to 50 meV left. The size correction (after Kumagai and Oba) uses a static permittivity of 13.2 to 19.2 by axis.", "An electron that might trap itself beside it wasn't sought. Only the nearest neighbours are listed, so longer bonds may be left out.", "The remaining notes are on the crystal's structure and ground state.", "The gap in r²SCAN is typically 20 to 30% too narrow, by our tests."], "caution": "Some of these results are doubtful; see the notes after them.", "values": {"host_band_gap_eV": 4.99, "stable_charges": null, "transition_levels": [{"charges": "+1/0", "above_valence_band_eV": 0.97, "below_conduction_band_eV": 4.02}, {"charges": "0/-2", "above_valence_band_eV": null, "below_conduction_band_eV": null}]}, "structure": {"cell": {"a": 6.978, "b": 4.308, "c": 6.764, "beta": 101.95}, "sites": [["Ba", "4e", 0, 0.1712, 0.25], ["O", "8f", 0.1882, 0.371, 0.9433]], "relaxed_in": "r²SCAN", "starting_structure": "a calculated one from the Alexandria database"}, "ground_state": {"method": "r²SCAN", "program": "our DFT code", "energy_above_hull_meV_per_atom": 32, "magnetic_order": "none"}, "notes_on_the_results": {"notes": ["VASP then ran HSE06 on five of the defect's structures and on the perfect cell, with the atoms held. Those are the states that were stable in r²SCAN or might become so, and the hybrid hasn't tested any other charge. The valence-band top is the perfect cell's highest level, moved by r²SCAN's step from its k-point to the true top, and the gap of 5.0 eV is HSE06's by our DFT code.", "The study in r²SCAN has these doubts. At a charge of −2, but for the move of the conduction-band bottom to HSE06's, electrons are bound hardly more deeply than in the perfect crystal, if at all, and may lie on the host. So that charge isn't counted. By this method a hole also traps itself in the perfect crystal, by 0.92 eV, so no more than the rest of its depth binds it to the defect. Whether a charge more negative than 0 is stable isn't known, since that turns on an energy that this method can't give. The hybrid ran only on its structures, so a level beside a charge of −2 isn't settled here either.", "As the Fermi level rises through the gap, the defect's charge seems to go from +1 to 0, then −2. (+1/0) lies 0.97 eV above the valence-band top and 4.02 eV below the conduction-band bottom. (0/−2) isn't settled, and came out 2.88 eV above the valence-band top and 2.11 eV below the conduction-band bottom. It takes more than one electron at once (negative U), and there the charge −1 lies 1.14 eV higher.", "Counting from the valence-band top, the study from r²SCAN's energies, in the same gap, has (+1/0) at 1.43 eV; (0/−2) at 2.84 eV. That study's energy at a charge of +1 isn't plain r²SCAN's, whose self-interaction tends to spread a carrier. The trapped hole's energy is taken from its orbital, as calculated in the same structure without that carrier. Not all of that study's levels are settled.", "At a charge of 0, it has 2 O at 1.57 Å, where O had 1 O at 1.46 Å, and lies 0.4 Å off the site, and one O atom has moved 2.0 Å towards the defect's site. At a charge of +1, with one unpaired electron and 86% of the atoms' spin on one S and two O, it has 2 O at 1.51 Å, where O had 1 O at 1.46 Å, and one O atom has moved 2.0 Å towards the defect's site. At a charge of −2, it has 1 O at 1.75 Å, where O had 1 O at 1.46 Å (of which 1 O is now 2.38 Å away), and lies 0.4 Å off the site, and 2 O atoms have moved 1.7 to 2.2 Å off their sites.", "At a charge of +1, HSE06 leaves a force of 1.3 eV/Å, net of any in the perfect cell, on an atom, so that state might gain up to some tenths of an eV by relaxing. With self-interaction taken out, the study in r²SCAN traps a hole 1.43 eV from the valence-band top, at a charge of +1. Methods can differ by half an eV or more on such a carrier, even on one structure.", "HSE06 often makes so wide a gap too narrow, by a few tenths of an eV or, in the widest, by over 2 eV, so levels may lie further from one edge or both than is given, and one just inside the true gap may be missed.", "The remaining notes are on the crystal's structure and ground state.", "The crystal lies 32 meV per atom above another structure of this formula, a measured one (COD 9013413) in space group I4/mmm."]}, "run_times": {"this_property": ["Our DFT code, r²SCAN single point (6 atoms, 96 k-points): 5 s on 4 vCPUs (AMD EPYC).", "Our DFT code, HSE06 single point with band energies (6 atoms, 63 k-points, bands at 3 k-points): 26 s on 16 vCPUs (AMD EPYC).", "Our DFT code, r²SCAN single point with band energies (6 atoms, 196 k-points, bands at 4 k-points): 9 s on 4 vCPUs (AMD EPYC).", "Our DFT code, r²SCAN DFPT Γ-point phonons, permittivity and Born charges with their ground state (6 atoms, 96 k-points, further k-points of its own for the field's response): 13 s on 16 vCPUs (AMD EPYC).", "pydefect, finite-size charge corrections, 32 runs: 2 to 3 s each on 4 vCPUs, summing to 77 s.", "Its runs, timed or not, include those on the perfect crystal, and the semilocal search for the defect's structures."]}}